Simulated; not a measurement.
{"series": "Grain boundaries in Cu (fcc): the misorientation of the (113) twin, on other planes through [1-10]", "what_changes": "the plane's inclination to (113)", "about": "These values are gathered from the members' own records, and the series may have further members that aren't given here. A pair of members is compared in the methods that have both. The methods disagree on it if two put it in opposite orders, each by more than any stated margin, and it's otherwise too close to tell if one is within that margin. Signs are counted likewise. A percentage is null where the mean size is within the margin. Agreement between methods doesn't show that they're right.", "quantities": [{"quantity": "the boundary's energy, in J/m²", "methods_and_checks": ["DFT at 0 K in the DFT code, on the lowest form that a search with potentials found, but for any that was set aside. r²SCAN relaxed it, and PBEsol and RPBE are single points, scaled to their own bulk volumes. The parted faces keep the boundary's repeat, with no larger reconstruction, and may keep part of the boundary. This sort missed its lab check, of clean boundaries in metals. The median of three of our higher-energy boundaries stood for a polycrystal. The energies were measured hot, and ours are at 0 K. Works of separation are unchecked."], "members": [{"member": "0.0°, Σ11 (113)[1-10] symmetric tilt boundary", "r²SCAN": 0.348, "PBEsol": 0.361, "RPBE": 0.282}, {"member": "35.3°, Σ11 (554)/(-1-18)[1-10] asymmetric tilt boundary", "note": "The grains are distorted even in their middles (an atom's neighbours lie up to 0.22 Å from their places), so the two boundaries interact. ", "r²SCAN": 0.67, "PBEsol": 0.696, "RPBE": 0.546}, {"member": "43.3°, Σ11 (995)/(-3 -3 13)[1-10] asymmetric tilt boundary", "note": "With all its atoms free, the cleaved cell's thin grains or its second boundary changed, and r²SCAN's work of separation was 2.85 J/m². So the half of it around that boundary was held, which can leave the work a few per cent high. The grains are distorted even in their middles (an atom's neighbours lie up to 0.26 Å from their places), so the two boundaries interact. ", "r²SCAN": 0.689, "PBEsol": 0.712, "RPBE": 0.559}, {"member": "54.7°, Σ11 (441)/(-2-25)[1-10] asymmetric tilt boundary", "note": "Few or none of the search's random starts led straight to this form, so a lower one may well exist. A lower candidate was set aside, since its grains had distorted to their middles or its relaxation hadn't ended. With all its atoms free, the cleaved cell's thin grains or its second boundary changed, and r²SCAN's work of separation was 2.79 J/m². So the half of it around that boundary was held, which can leave the work a few per cent high. The grains are distorted even in their middles (an atom's neighbours lie up to 0.31 Å from their places), so the two boundaries interact. ", "r²SCAN": 0.736, "PBEsol": 0.758, "RPBE": 0.598}, {"member": "70.5°, Σ11 (77-1)/(-5-57)[1-10] asymmetric tilt boundary", "note": "Few or none of the search's random starts led straight to this form, so a lower one may well exist. With all its atoms free, the cleaved cell's thin grains or its second boundary changed, and r²SCAN's work of separation was 2.70 J/m². So the half of it around that boundary was held, which can leave the work a few per cent high. The grains are distorted even in their middles (an atom's neighbours lie up to 0.31 Å from their places), so the two boundaries interact. ", "r²SCAN": 0.737, "PBEsol": 0.766, "RPBE": 0.601}, {"member": "90.0°, Σ11 (332)[1-10] symmetric tilt boundary", "r²SCAN": 0.771, "PBEsol": 0.807, "RPBE": 0.631}], "agreement": {"margin": 0.02, "all methods": {"on_each_member's_sign": {"agree": 6, "disagree": 0}, "on_each_pair's_order": {"agree": 13, "disagree": 0, "too_close_to_tell": 2}}, "PBEsol against r²SCAN": {"on_each_member's_sign": {"agree": 6, "disagree": 0}, "on_each_pair's_order": {"agree": 13, "disagree": 0, "too_close_to_tell": 2}, "mean_difference": 0.0248, "mean_absolute_difference_as_percent_of_the_mean_size": 3.8, "mean_absolute_difference_in_changes_between_members_as_percent_of_their_mean_size": 5.9}, "RPBE against r²SCAN": {"on_each_member's_sign": {"agree": 6, "disagree": 0}, "on_each_pair's_order": {"agree": 13, "disagree": 0, "too_close_to_tell": 2}, "mean_difference": -0.122, "mean_absolute_difference_as_percent_of_the_mean_size": 18.6, "mean_absolute_difference_in_changes_between_members_as_percent_of_their_mean_size": 17.7}}}, {"quantity": "the work of separation, in J/m²", "methods_and_checks": ["DFT at 0 K in the DFT code, on the lowest form that a search with potentials found, but for any that was set aside. r²SCAN relaxed it, and PBEsol and RPBE are single points, scaled to their own bulk volumes. The parted faces keep the boundary's repeat, with no larger reconstruction, and may keep part of the boundary. This sort missed its lab check, of clean boundaries in metals. The median of three of our higher-energy boundaries stood for a polycrystal. The energies were measured hot, and ours are at 0 K. Works of separation are unchecked."], "members": [{"member": "0.0°, Σ11 (113)[1-10] symmetric tilt boundary", "r²SCAN": 3.36, "PBEsol": 3.52, "RPBE": 2.4}, {"member": "35.3°, Σ11 (554)/(-1-18)[1-10] asymmetric tilt boundary", "note": "The grains are distorted even in their middles (an atom's neighbours lie up to 0.22 Å from their places), so the two boundaries interact. ", "r²SCAN": 2.83, "PBEsol": 2.98, "RPBE": 1.98}, {"member": "43.3°, Σ11 (995)/(-3 -3 13)[1-10] asymmetric tilt boundary", "note": "With all its atoms free, the cleaved cell's thin grains or its second boundary changed, and r²SCAN's work of separation was 2.85 J/m². So the half of it around that boundary was held, which can leave the work a few per cent high. The grains are distorted even in their middles (an atom's neighbours lie up to 0.26 Å from their places), so the two boundaries interact. ", "r²SCAN": 3.0, "PBEsol": 3.16, "RPBE": 2.11}, {"member": "54.7°, Σ11 (441)/(-2-25)[1-10] asymmetric tilt boundary", "note": "Few or none of the search's random starts led straight to this form, so a lower one may well exist. A lower candidate was set aside, since its grains had distorted to their middles or its relaxation hadn't ended. With all its atoms free, the cleaved cell's thin grains or its second boundary changed, and r²SCAN's work of separation was 2.79 J/m². So the half of it around that boundary was held, which can leave the work a few per cent high. The grains are distorted even in their middles (an atom's neighbours lie up to 0.31 Å from their places), so the two boundaries interact. ", "r²SCAN": 3.01, "PBEsol": 3.17, "RPBE": 2.12}, {"member": "70.5°, Σ11 (77-1)/(-5-57)[1-10] asymmetric tilt boundary", "note": "Few or none of the search's random starts led straight to this form, so a lower one may well exist. With all its atoms free, the cleaved cell's thin grains or its second boundary changed, and r²SCAN's work of separation was 2.70 J/m². So the half of it around that boundary was held, which can leave the work a few per cent high. The grains are distorted even in their middles (an atom's neighbours lie up to 0.31 Å from their places), so the two boundaries interact. ", "r²SCAN": 2.88, "PBEsol": 3.02, "RPBE": 2.01}, {"member": "90.0°, Σ11 (332)[1-10] symmetric tilt boundary", "r²SCAN": 2.65, "PBEsol": 2.79, "RPBE": 1.83}], "agreement": {"margin": 0.04, "all methods": {"on_each_member's_sign": {"agree": 6, "disagree": 0}, "on_each_pair's_order": {"agree": 13, "disagree": 0, "too_close_to_tell": 2}}, "PBEsol against r²SCAN": {"on_each_member's_sign": {"agree": 6, "disagree": 0}, "on_each_pair's_order": {"agree": 13, "disagree": 0, "too_close_to_tell": 2}, "mean_difference": 0.152, "mean_absolute_difference_as_percent_of_the_mean_size": 5.1, "mean_absolute_difference_in_changes_between_members_as_percent_of_their_mean_size": 4.0}, "RPBE against r²SCAN": {"on_each_member's_sign": {"agree": 6, "disagree": 0}, "on_each_pair's_order": {"agree": 13, "disagree": 0, "too_close_to_tell": 2}, "mean_difference": -0.88, "mean_absolute_difference_as_percent_of_the_mean_size": 29.8, "mean_absolute_difference_in_changes_between_members_as_percent_of_their_mean_size": 20.0}}}, {"quantity": "the excess volume, in Å³/Å²", "methods_and_checks": ["DFT at 0 K in the DFT code, on the lowest form that a search with potentials found, but for any that was set aside. r²SCAN relaxed it, and PBEsol and RPBE are single points, scaled to their own bulk volumes. The parted faces keep the boundary's repeat, with no larger reconstruction, and may keep part of the boundary. This sort missed its lab check, of clean boundaries in metals. The median of three of our higher-energy boundaries stood for a polycrystal. The energies were measured hot, and ours are at 0 K. Works of separation are unchecked."], "members": [{"member": "0.0°, Σ11 (113)[1-10] symmetric tilt boundary", "r²SCAN": 0.14}, {"member": "35.3°, Σ11 (554)/(-1-18)[1-10] asymmetric tilt boundary", "note": "The grains are distorted even in their middles (an atom's neighbours lie up to 0.22 Å from their places), so the two boundaries interact. ", "r²SCAN": 0.15}, {"member": "43.3°, Σ11 (995)/(-3 -3 13)[1-10] asymmetric tilt boundary", "note": "With all its atoms free, the cleaved cell's thin grains or its second boundary changed, and r²SCAN's work of separation was 2.85 J/m². So the half of it around that boundary was held, which can leave the work a few per cent high. The grains are distorted even in their middles (an atom's neighbours lie up to 0.26 Å from their places), so the two boundaries interact. ", "r²SCAN": 0.11}, {"member": "54.7°, Σ11 (441)/(-2-25)[1-10] asymmetric tilt boundary", "note": "Few or none of the search's random starts led straight to this form, so a lower one may well exist. A lower candidate was set aside, since its grains had distorted to their middles or its relaxation hadn't ended. With all its atoms free, the cleaved cell's thin grains or its second boundary changed, and r²SCAN's work of separation was 2.79 J/m². So the half of it around that boundary was held, which can leave the work a few per cent high. The grains are distorted even in their middles (an atom's neighbours lie up to 0.31 Å from their places), so the two boundaries interact. ", "r²SCAN": 0.14}, {"member": "70.5°, Σ11 (77-1)/(-5-57)[1-10] asymmetric tilt boundary", "note": "Few or none of the search's random starts led straight to this form, so a lower one may well exist. With all its atoms free, the cleaved cell's thin grains or its second boundary changed, and r²SCAN's work of separation was 2.70 J/m². So the half of it around that boundary was held, which can leave the work a few per cent high. The grains are distorted even in their middles (an atom's neighbours lie up to 0.31 Å from their places), so the two boundaries interact. ", "r²SCAN": 0.22}, {"member": "90.0°, Σ11 (332)[1-10] symmetric tilt boundary", "r²SCAN": 0.24}]}]}